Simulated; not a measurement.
{"material": "ZrO2 with Gd on 12.5% of the cation sites and compensating vacancies on 3.12% of the O sites, as a (111) film at 0% biaxial strain", "wanted": "its permittivity, stiffness and piezoelectric constants", "series": ["ZrO2 with 2n Gd on cation sites and n anion vacancies, in a cell of 32 formula units, as a (111) film at 0% strain: the number n changes", "Fluorite oxides with 4 Gd on cation sites and 2 anion vacancies, in a cell of 32 formula units, as a (111) film at 0% strain: the host changes", "ZrO2 with 4 X on cation sites and 2 anion vacancies, in a cell of 32 formula units, as a (111) film at 0% strain: the element X changes", "ZrO2 with 4 Gd on cation sites and 2 anion vacancies, in a cell of 32 formula units, as a (111) film: the strain changes"], "method": "Plane-wave PAW DFT in our DFT code, at 0 K, in a neutral periodic cell of 32 formula units, Zr28Gd4O62, with a smooth cutoff centred at 570 eV (510 in HSE06). Structures were searched with the learned potential PET-MAD, and relaxed on the forces of r²SCAN+rVV10. The cations are in one fixed quasi-random arrangement. Vacancies and guest anions are on the lowest sites that a search of each stress-free phase found. The search for the tetragonal phase leans against forms in which Hf and Zr lose their eighth bond, so such a form can lie lower. The film is a bulk cell with no surfaces, whose plane is held at this strain from the same composition's stress-free polar phase (positive is tensile). It can stretch and shear out of that plane. The other phases are clamped to that plane, each in the lowest of the orientations that fit it best. One that wasn't found may last in an orientation that fits less well. The 4f shell of Gd is held in the core. Values in r²SCAN, PBEsol and LDA are each relaxed again in that functional, on its own lattice. Gaps are between the last filled and the first empty level on four k-points that include Γ, after a search for lower electronic states, and HSE06's are on the r²SCAN+rVV10 structures. Optical permittivities and Born charges are by perturbation theory, on k-points that our DFT code refines. The ions' harmonic response, the stiffness and the Berry phases are by finite differences on the k-point (¼, ¼, ¼).", "definitions": "Permittivities are relative and at fixed strain, stiffnesses are at fixed field, and piezoelectric constants are the proper ones. All are those of one domain, with no part from moving walls, hopping defects or a change of phase. Axes 1, 2 and 3 are x, y and z, which lie along or near each cell's a, b and c. In the polar phase a is the long axis, and c points along the polarisation as counted from the fluorite structure. The tetragonal phase has a cell like the fluorite's, and its fourfold axis is that of its largest shift, which is usually a. d33f is along the normal of the film, with the plane across it clamped. A mean is a third of the trace. Stiffnesses are the slopes of the stress in the strained state, and C13 is that of σ3. The effective polar frequency is that at which one vibration with all the Born charges' strength would give the ions' part of the permittivity. The shifts are means along axis 3, for a field or a strain along it, and linearity is tested only there. Coordinations are Hoppe's effective ones.", "known_errors": ["Mean errors of r²SCAN+rVV10 against measurements at room temperature, with marks that were set beforehand: monoclinic and polar fluorites' static permittivity, 17% on 4 values (mark 25%); bulk yttria-stabilised zirconia's static permittivity, 21% on 4 values (mark 20%) and 44% on 1 change with doping, which misses; doped tetragonal and cubic films' static permittivity, 41% on 6 values (mark 25%), which misses; yttria-stabilised zirconia's optical permittivity, 9% on 1 value (mark 10%).", "For HfO2 and its alloys alone, the sizes were off by these amounts: static permittivity −31 to +145% (8 values).", "For ZrO2 and its alloys alone, the sizes were off by these amounts: static permittivity −11 to +27% (6 values); optical permittivity +9% (1 value).", "Laboratories differ by up to about half on these permittivities. Stiffnesses, piezoelectric constants, strained films and uncompensated vacancies weren't checked against measurements.", "Against denser k-meshes, in one or two doped cells, the semilocal permittivities, stiffnesses and e33 moved by 0.2% at most, and the shears' e by under 2%, but the one k-point splits tetragonal HfO2's two equal principal values by up to 6%.", "In 16 polar cells VASP, along our DFT code's patterns of shifts, differed on average by 2.9% in the ions' part of ε33, 3.7% in e33 and 0.6% in C33.", "In 3 doped hafnias, the standard deviation between two or three quasi-random arrangements was 0 to 2% in the monoclinic phase's mean static permittivity, 1 to 5% in the polar one's, 18 to 39% in the tetragonal one's and 7 to 43% in e33.", "In 5 doped zirconias, the standard deviation between two or three quasi-random arrangements was 0 to 1% in the monoclinic phase's mean static permittivity, 1 to 10% in the polar one's, 2 to 7% in the tetragonal one's and 3 to 32% in e33."], "doubts": ["Some of these results are doubtful; see the notes after them."], "phases": {"polar orthorhombic (Pca2₁)": {"mean_static_permittivity": {"r²SCAN+rVV10": 26.8, "r²SCAN": 27.1, "PBEsol": 27.9, "LDA": 32.0}, "static_permittivity_normal_to_the_film": {"r²SCAN+rVV10": 25.3, "r²SCAN": 25.7, "PBEsol": 26.4, "LDA": 29.1}, "static_permittivity_11_22_33": {"r²SCAN+rVV10": [20.9, 26.4, 33.2], "r²SCAN": [21.4, 27.3, 32.5], "PBEsol": [22.1, 28.2, 33.4], "LDA": [20.9, 27.2, 47.9]}, "mean_optical_permittivity": {"r²SCAN+rVV10": 4.88, "r²SCAN": 4.86, "PBEsol": 5.31, "LDA": 5.3}, "e33_C_per_m2": {"r²SCAN+rVV10": -0.98, "r²SCAN": -0.8, "PBEsol": -0.91, "LDA": -0.55}, "e31_C_per_m2": {"r²SCAN+rVV10": -0.14, "r²SCAN": -0.56, "PBEsol": -0.15, "LDA": 2.85}, "e32_C_per_m2": {"r²SCAN+rVV10": -1.12, "r²SCAN": -1.08, "PBEsol": -1.0, "LDA": -0.73}, "e15_C_per_m2": {"r²SCAN+rVV10": 0.04, "r²SCAN": -0.01, "PBEsol": 0.04, "LDA": 0.21}, "e24_C_per_m2": {"r²SCAN+rVV10": 0.85, "r²SCAN": 0.82, "PBEsol": 0.88, "LDA": 1.04}, "d33f_pm_per_V": {"r²SCAN+rVV10": -0.42, "r²SCAN": -0.54, "PBEsol": -0.3, "LDA": 2.07}, "C11_C22_C33_GPa": {"r²SCAN+rVV10": [330, 360, 373], "r²SCAN": [319, 356, 370], "PBEsol": [320, 347, 361], "LDA": [299, 374, 387]}, "C23_C13_C12_GPa": {"r²SCAN+rVV10": [133, 118, 140], "r²SCAN": [130, 109, 131], "PBEsol": [131, 117, 136], "LDA": [144, 128, 148]}, "C44_C55_C66_GPa": {"r²SCAN+rVV10": [69, 65, 96], "r²SCAN": [68, 62, 93], "PBEsol": [65, 62, 92], "LDA": [64, 63, 96]}, "gap_eV": {"r²SCAN+rVV10": 3.91, "r²SCAN": 3.98, "PBEsol": 3.49, "LDA": 3.49, "HSE06": 5.01}, "lattice_constants_A": {"r²SCAN+rVV10": [5.29, 5.115, 5.174], "r²SCAN": [5.305, 5.127, 5.187], "PBEsol": [5.274, 5.104, 5.16], "LDA": [5.224, 5.07, 5.123]}, "what_explains_them_in_r²SCAN+rVV10": {"angles_deg": [89.9, 90.0, 90.0], "volume_per_cation_site_A3": 35.0, "density_g_per_cm3": 6.19, "by_element": {"Gd": {"coordination": 6.9, "bond_A": 2.332, "bader_charge_e": 2.22, "mean_born_charge_e": 4.05, "shift_against_O_pm_per_MV_per_cm": 1.7, "shift_against_O_pm_per_percent_of_strain": -1.29}, "Zr": {"coordination": 6.5, "bond_A": 2.138, "bader_charge_e": 2.68, "mean_born_charge_e": 5.3, "shift_against_O_pm_per_MV_per_cm": 1.29, "shift_against_O_pm_per_percent_of_strain": -0.78}, "O": {"coordination": 3.3, "bond_A": 2.152, "bader_charge_e": -1.35, "mean_born_charge_e": -2.65}}, "mean_stress_in_the_plane_GPa": 0.6, "anions'_mean_polar_shift_A": 0.238, "vacancies'_and_guest_anions'_sites": [{"what": "anion vacancy", "bonded_sites": ["Zr", "Zr", "Zr"], "nearest_dopant_A": 3.5, "nearest_vacancy_A": 7.0}, {"what": "anion vacancy", "bonded_sites": ["Zr", "Zr", "Zr"], "nearest_dopant_A": 4.4, "nearest_vacancy_A": 7.0}], "effective_polar_frequency_per_cm": 279, "ions'_part_of_the_permittivity_33": {"linear": 28.3, "between fields of ±1 MV/cm": 28.8}, "with_the_ions_clamped": {"e33_C_per_m2": 0.54, "C33_GPa": 410}, "ions'_part_of_e33_C_per_m2": {"linear": -1.52, "between strains of ±0.5%": -1.53}}}, "tetragonal (P4₂/nmc)": {"orientation": "It has its fourfold axis at about 55° to the film's normal.", "mean_static_permittivity": {"r²SCAN+rVV10": 32.7, "r²SCAN": 34.0, "PBEsol": 35.1, "LDA": 33.0}, "static_permittivity_normal_to_the_film": {"r²SCAN+rVV10": 29.6, "r²SCAN": 30.5, "PBEsol": 31.6, "LDA": 29.9}, "static_permittivity's_principal_values": {"r²SCAN+rVV10": [28.8, 32.2, 37.1], "r²SCAN": [30.0, 33.6, 38.4], "PBEsol": [30.6, 34.6, 39.9], "LDA": [28.5, 31.8, 38.6]}, "mean_optical_permittivity": {"r²SCAN+rVV10": 4.96, "r²SCAN": 4.93, "PBEsol": 5.4, "LDA": 5.4}, "gap_eV": {"r²SCAN+rVV10": 4.35, "r²SCAN": 4.34, "PBEsol": 3.84, "LDA": 3.87, "HSE06": 5.49}, "lattice_constants_A": {"r²SCAN+rVV10": [5.164, 5.158, 5.166], "r²SCAN": [5.176, 5.172, 5.181], "PBEsol": [5.148, 5.144, 5.151], "LDA": [5.109, 5.1, 5.105]}, "share_of_Hf_and_Zr_with_eight_bonds_of_those_that_vacancies_allow": {"r²SCAN+rVV10": 0.62, "r²SCAN": 0.57, "PBEsol": 0.62, "LDA": 0.76}, "what_explains_them_in_r²SCAN+rVV10": {"angles_deg": [89.5, 91.5, 90.9], "volume_per_cation_site_A3": 34.39, "density_g_per_cm3": 6.301, "by_element": {"Gd": {"coordination": 7.8, "bond_A": 2.37, "bader_charge_e": 2.22, "mean_born_charge_e": 4.04, "shift_against_O_pm_per_MV_per_cm": 0.84}, "Zr": {"coordination": 6.6, "bond_A": 2.153, "bader_charge_e": 2.69, "mean_born_charge_e": 5.38, "shift_against_O_pm_per_MV_per_cm": 1.02}, "O": {"coordination": 3.4, "bond_A": 2.173, "bader_charge_e": -1.36, "mean_born_charge_e": -2.69}}, "mean_stress_in_the_plane_GPa": 1.7, "anions'_mean_tetragonal_shift_along_a_b_c_A": [0.09, 0.11, 0.15], "vacancies'_and_guest_anions'_sites": [{"what": "anion vacancy", "bonded_sites": ["Zr", "Zr", "Zr", "Zr"], "nearest_dopant_A": 4.2, "nearest_vacancy_A": 6.3}, {"what": "anion vacancy", "bonded_sites": ["Zr", "Zr", "Zr", "Zr"], "nearest_dopant_A": 4.2, "nearest_vacancy_A": 6.3}], "effective_polar_frequency_per_cm": 250, "ions'_part_of_the_permittivity_33": {"linear": 25.1, "between fields of ±1 MV/cm": 25.2}}}, "monoclinic (P2₁/c)": {"not_found": "It relaxed to a structure nearer to the tetragonal phase. It ended 0.21 Å rms from the pure tetragonal phase, with 0 atoms over 0.7 Å from its sites, and 11% of the way to the antipolar phase."}}, "r²SCAN+rVV10_structure_of_the_polar_phase": {"cell_A": [[10.58, 0.01, 0.016], [-0.007, 10.231, 0.016], [-0.007, 0.01, 10.349]], "fractional_positions": {"Gd": "0.9928 0.9956 0.9920; 0.7610 0.4912 0.7405; 0.4962 0.4893 0.4956; 0.5101 0.2525 0.2458", "Zr": "0.9810 0.9953 0.5003; 0.9957 0.7653 0.7433; 0.0126 0.7602 0.2475; 0.9856 0.4958 0.0012; 0.9900 0.4950 0.4942; 0.0161 0.2604 0.7485; 0.0171 0.2617 0.2487; 0.7606 0.9970 0.7495; 0.7665 0.9919 0.2492; 0.7338 0.7628 0.0028; 0.7302 0.7602 0.4983; 0.7662 0.4937 0.2462; 0.7384 0.2633 0.9999; 0.7558 0.2574 0.4806; 0.4856 0.9953 0.0033; 0.4700 0.9658 0.4960; 0.5171 0.7597 0.7605; 0.5149 0.7531 0.2481; 0.4823 0.4965 0.0038; 0.5130 0.2590 0.7686; 0.2651 0.9887 0.7525; 0.2633 0.9932 0.2575; 0.2441 0.7664 0.0170; 0.2261 0.7523 0.5077; 0.2749 0.4725 0.7398; 0.2632 0.4934 0.2544; 0.2339 0.2631 0.0080; 0.2365 0.2525 0.4985", "O": "0.8569 0.8572 0.8683; 0.8738 0.8580 0.6197; 0.8624 0.8612 0.3741; 0.8816 0.8545 0.1274; 0.9474 0.5973 0.8264; 0.8254 0.5962 0.5541; 0.9338 0.5950 0.3164; 0.8209 0.5961 0.0687; 0.8753 0.3506 0.8751; 0.8972 0.3566 0.6137; 0.8751 0.3642 0.3674; 0.8855 0.3622 0.1239; 0.9295 0.0917 0.8020; 0.8093 0.0909 0.5726; 0.9253 0.1041 0.3344; 0.8178 0.1039 0.0857; 0.6130 0.8993 0.8779; 0.6204 0.9088 0.6258; 0.6080 0.8806 0.3768; 0.6338 0.8978 0.1274; 0.6699 0.6631 0.8387; 0.5834 0.6599 0.5981; 0.6786 0.6543 0.3274; 0.5678 0.6619 0.0759; 0.6071 0.3962 0.8740; 0.6312 0.3327 0.6161; 0.6376 0.3890 0.3667; 0.6379 0.4009 0.1153; 0.6810 0.1602 0.8205; 0.6726 0.1354 0.3463; 0.5723 0.1607 0.0540; 0.3647 0.8631 0.8833; 0.3734 0.8472 0.6311; 0.3593 0.8458 0.3812; 0.3861 0.8628 0.1322; 0.4036 0.6041 0.8331; 0.3143 0.5930 0.5823; 0.4286 0.5918 0.3120; 0.3185 0.6002 0.0791; 0.3689 0.3540 0.8776; 0.3828 0.3468 0.6345; 0.3566 0.3570 0.3769; 0.3766 0.3695 0.1194; 0.4291 0.0903 0.8257; 0.3347 0.0934 0.5850; 0.4204 0.0798 0.3428; 0.3251 0.1020 0.0888; 0.1261 0.8479 0.8665; 0.1266 0.8963 0.6247; 0.1095 0.8924 0.3764; 0.1421 0.8918 0.1304; 0.0714 0.6516 0.5925; 0.1754 0.6538 0.3356; 0.0745 0.6604 0.0715; 0.1252 0.4000 0.8712; 0.1395 0.3867 0.6204; 0.1162 0.3904 0.3737; 0.1333 0.4019 0.1250; 0.1742 0.1439 0.8386; 0.0731 0.1536 0.5755; 0.1774 0.1542 0.3300; 0.0768 0.1695 0.0840"}}, "notes_on_the_results": {"doubts": ["Of two searches for the stress-free polar phase, before any neutral vacancy was added, the less distorted cell was kept, which lay 16% of the way to another phase or variant. The other, at 45%, was 22 meV per formula unit lower in r²SCAN+rVV10.", "The methods disagree widely on the polar phase's e33, in C/m²: from -0.98 to -0.55.", "In every method the tetragonal cell has distorted with the cell's own period, and only 57 to 76% of the Hf and Zr that could have eight bonds keep them. That can halve its permittivity."]}, "run_times": ["one phase's search with PET-MAD, and its r²SCAN+rVV10 relaxations in our DFT code, 6 runs (94 atoms): 1,242 to 6,191 s each on 4 vCPUs (AMD EPYC).", "one phase's r²SCAN+rVV10 relaxations in our DFT code as a clamped film, with starts and steps from PET-MAD, 3 runs (94 atoms): 127 to 659 s each on 8 vCPUs (AMD EPYC, Intel Xeon).", "r²SCAN+rVV10 relaxations and responses to fields and strains, for 2 phases, in our DFT code (94 atoms): 1,803 s on 16 vCPUs (AMD EPYC).", "the phases relaxed again in r²SCAN, in our DFT code, with steps from PET-MAD (94 atoms): 216 s on 8 vCPUs (AMD EPYC).", "r²SCAN relaxations and responses to fields and strains, for 2 phases, in our DFT code (94 atoms): 2,061 s on 16 vCPUs (Intel Xeon).", "the phases relaxed again in PBEsol, in our DFT code, with steps from PET-MAD (94 atoms): 98 s on 8 vCPUs (AMD EPYC).", "PBEsol relaxations and responses to fields and strains, for 2 phases, in our DFT code (94 atoms): 2,001 s on 16 vCPUs (Intel Xeon).", "the phases relaxed again in LDA, in our DFT code, with steps from PET-MAD (94 atoms): 221 s on 8 vCPUs (AMD EPYC).", "LDA relaxations and responses to fields and strains, for 2 phases, in our DFT code (94 atoms): 896 s on 16 vCPUs (AMD EPYC).", "HSE06 single points in our DFT code, with a search for lower electronic states (94 atoms): 20 s on one H100."]}